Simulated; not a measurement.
{"fragment": "IrF2", "formula": "IrF2", "covered_by": "F*, 16 in the cell, or 10.2 a nm²", "face": "IrSi(011)", "about": "Part of a network of reactions for the thermal atomic layer deposition of IrSi on itself. The slab was cut from the crystal at rev-vdW-DF2's lattice (a = 5.556, b = 3.295, c = 6.265 Å), and is 7.4 Å thick, with its lowest 50% of atoms held and Si outermost. In rev-vdW-DF2 it had the lowest surface energy, by only 1 to 3%, of 38 endings of 9 low-index faces that aren't polar, each in its smallest cell, at chemical potentials midway between those of the film's equilibria with its two neighbouring solids. In rev-vdW-DF2's tests of this slab with Cl, CO and an adatom, a finer k-mesh than the energies' moved an energy of adsorption by up to 0.03 eV (1.6%), and more held layers by 0.07 eV (4.1%), where the percentages are of those energies' mean size.", "method": "Plane-wave PAW DFT in our DFT code. rev-vdW-DF2 made the structures and vibrations, from starts that learned potentials proposed, and r²SCAN+rVV10, optB88-vdW and RPBE are single points on those structures. optB88-vdW is close kin to rev-vdW-DF2, so their agreement shows little. RPBE has no dispersion, so it binds large fragments too weakly, to the slab and to each other. A star marks what is adsorbed. Energies are electronic, with no zero-point energy unless they say so. PET-MAD ran with D3 dispersion. The slab is Ir48Si48, with its lowest 48 atoms held, in a cell of 1.57 nm² by 22.5 Å, with a dipole correction. Its k-mesh is 2×2 shifted for structures and 2×2 shifted for energies, which are extrapolated from a Gaussian smearing of 0.2 eV. Each energy had a search for lower electronic states. rev-vdW-DF2's also tested for a magnet, and the other methods have spin only where it found one. In a bond or a structure the slab's atoms are marked (s) and the layer's (l), and z is from the slab's highest atom under the layer alone. Atoms count as bonded within 1.22 times the sum of their covalent radii plus 0.1 Å, and hollows of different stacking aren't told apart. Wavenumbers are with the slab held still, so by the reduced mass the stretch of a bond to one of its atoms is too low, by up to about half where that atom is much the lighter. The layer is held still too, so the stretch of a heavy atom's bond to one of its light atoms can be several times too low. The layer's copies are spectators, and whatever the equation names is added to them. Every structure has that same count, which stay whole on the slab but are arranged anew, and its energy is taken against the layer alone, as its own search arranged it, which needn't be the lowest way. What is added can squeeze the spectators into the rest of a small cell, which can cost more than on a wide face at this coverage. Only a metal atom that is added, bare or in a complex, may bond to spectators, and not if one of its ligands is their like. Any other bond to one counts as another species, and so as another step. Whether such a layer would form, or last at a process's temperature, isn't tested here.", "the_layer_alone_in_rev-vdW-DF2": {"copies_by_their_bonds": {"F to 1 Si": 14, "F to 1 Ir and 1 Si": 2}, "it_rebuilds_the_face": "It moves atoms of the slab by up to about 1.5 Å."}, "known_errors": ["Against 9 binding energies of H, O and small molecules on Ru, Rh and Ir, derived from measurements, the mean absolute error was 0.33 eV (29% of the mean size) in rev-vdW-DF2, 0.49 (43%) in r²SCAN+rVV10, 0.33 (29%) in optB88-vdW and 0.29 (25%) in RPBE. In rev-vdW-DF2, all of them were too strong. RPBE's error is mostly that of NH₃ and two alkanes, which it binds too weakly or not at all. In rev-vdW-DF2, 7 differences between them of over 0.2 eV (0.61 on average) were 25% off, and 100% had the right sign. So rev-vdW-DF2 missed our pass mark (0.2 eV and 25%, with differences under 50% off and 85% right in sign). Trends between faces are barely tested. No measured case had a halogen, a precursor or a large ligand, or was on Mo or a compound.", "In all 26 whole reactions that were checked against tabulated enthalpies (of metal halides, carbonyls and RuO₄), all four methods put the way from the gaseous precursor to the film too far uphill, by a mean 1.6 to 1.9 eV a molecule (47% to 57% of the mean size). Their spread doesn't show this error, and how it's shared among the steps is unknown.", "That check is of clean faces. Among spectators only two values were checked, water's binding among O on Ru and CO's barrier to burning among O on Rh (with 0.44 of a layer, against the measured 0.5), and the mean absolute error was 0.18 eV (20% of the mean size) in rev-vdW-DF2, 0.33 (37%) in r²SCAN+rVV10, 0.18 (21%) in optB88-vdW and 0.27 (30%) in RPBE. These are too few for a pass.", "A lower arrangement may exist. A fragment that is no step's reactant has seldom had such a start.", "Of 161 random states and tops on covered faces, a search twice as long from another seed found one lower by over 0.1 eV for 29 (18%), by 1.12 eV at most, and only a higher one for 25. It found one for 1 of the 2 that had none.", "In 14 random cases with no spin in the narrower cells, VASP's r²SCAN+rVV10 gave the saddles' heights over their two ends within 0.008 eV of this program's on average (1.0% of their mean size), and 0.04 eV at worst."], "search": "The learned potential PET-MAD relaxed 120 starts, and then 64 changes to the lowest. Some were set aside, as one of the slab's atoms left its site (30 starts); it bonded to a spectator (21 starts); it broke up (11 starts); a spectator rose out of contact with the slab (5 starts). Another learned potential relaxed the lowest again. DFT relaxed 3 of the proposed structures.", "reaction": "Ir(solid) + 2 HF(g) → IrF2* + H2(g)", "its_energy_eV": {"clean": {"rev-vdW-DF2": 1.06, "r²SCAN+rVV10": 0.84, "optB88-vdW": 0.92, "RPBE": 1.03}}, "in_rev-vdW-DF2": {"bonded": "Ir to 4 Ir and 2 Si; F to 1 Si", "bonded_on_the_clean_face": "Ir to 2 Ir and 2 Si", "bonds_to_the_slab_Å": {"Ir1–Si(s)": [2.34, 2.42], "Ir1–Ir(s)": [2.67, 2.69, 2.79, 2.82], "F3–Si(s)": [1.82]}, "own_bonds_Å": {"Ir1–F2": 1.92, "Ir1–F3": 2.16}, "bader_charge_e": -1.22, "bader_charges_e": {"Ir1": 0.05, "F2": -0.53, "F3": -0.73}, "work_function_eV": {"the_layer_alone": 7.0, "with_it": 7.29}, "wavenumbers_cm-1": "79 114 135 151 177 239 344 375 574", "to_the_nearest_spectators_Å": ["F3–F(l) 2.39", "F3–F(l) 2.47", "F2–F(l) 2.81"], "structure_Å": "Ir1 0.00 0.00 -0.15; F2 -0.06 1.23 1.32; F3 -1.33 -1.17 1.09; Si(s) 0.07 -0.01 -2.57; Ir(s) 2.06 1.14 -1.69; Ir(s) -2.19 -0.25 -1.64; Ir(s) -0.16 -2.20 -1.70; Ir(s) -0.42 2.41 -1.48; Si(s) 2.02 -1.13 -0.50; Si(s) -3.05 -1.10 0.50; F(l) -3.41 -0.25 1.81; F(l) -3.24 -2.69 0.70; F(l) 1.78 3.32 1.04"}, "doubts": ["Some of these results are doubtful; see the notes after them."], "notes_on_the_results": {"doubts": ["IrF2*, with the layer, moves an atom of the slab by about 1.96 Å, so it doesn't simply lie on the face as that was cut.", "In rev-vdW-DF2 2 of 3 starts of IrF2* didn't stay as they were. The lowest of those moved an atom of the surface by 2.5 Å, 1.03 eV below the given state, which may be short-lived.", "In rev-vdW-DF2 3 of 6 starts of IrF2* on the clean face didn't stay as they were. The lowest of those became IrF* + F*, 2.02 eV below the given state, which may be short-lived."]}, "run_times": ["a search for a fragment's layers with the learned potential PET-MAD (120 atoms): 2,787 s on 16 vCPUs (AMD EPYC).", "anneals by molecular dynamics, and relaxations with a learned potential, and not DFT (112 atoms): 114 s on one shared H100.", "relaxations with a learned potential, and not DFT, 2 runs (112 to 115 atoms): 1 to 2 s each on one shared H100.", "rev-vdW-DF2 relaxation of a slab in our DFT code, 8 runs (112 to 115 atoms): 133 to 754 s each on 16 vCPUs (AMD EPYC, Intel Xeon).", "rev-vdW-DF2 single point on a slab in our DFT code, with a search for lower electronic states, 5 runs (112 to 115 atoms): 30 to 349 s each on 16 vCPUs (AMD EPYC).", "a search for a fragment's poses with the learned potential PET-MAD (99 atoms): 464 s on 16 vCPUs (Intel Xeon).", "a search for a fragment's poses among spectators with the learned potential PET-MAD (115 atoms): 1,209 s on 16 vCPUs (AMD EPYC).", "r²SCAN+rVV10 single point on a slab in our DFT code, with a search for lower electronic states, 3 runs (112 to 115 atoms): 155 to 233 s each on 16 vCPUs (AMD EPYC, Intel Xeon).", "optB88-vdW single point on a slab in our DFT code, with a search for lower electronic states, 3 runs (112 to 115 atoms): 33 to 169 s each on 16 vCPUs (AMD EPYC, Intel Xeon).", "RPBE single point on a slab in our DFT code, with a search for lower electronic states, 3 runs (112 to 115 atoms): 24 to 47 s each on 16 vCPUs (AMD EPYC, Intel Xeon).", "rev-vdW-DF2 force constants of an adsorbate by finite differences in our DFT code (115 atoms): 1,197 s on 16 vCPUs (Intel Xeon)."]}